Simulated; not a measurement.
{"formula": "Mg2Au", "space_group": "Pnma", "property": "surface energy and work function", "of": {"face": "(0 0 1)", "termination": "Mg, with Au at 0.71 Å beneath it as cut"}, "method": {"name": "r²SCAN on a slab", "program": "dft", "known_error": "In our r²SCAN tests, work functions were 0.2 eV too low on average and up to 0.7 (37 faces of 16 crystals), and five elements' mean surface energies within 21% of measurement; compounds' are untested."}, "notes": ["The surface stress is rough: in our test on one face of a metal, it went from 0.8 to 1.9 N/m with the mesh and the thickness.", "The cut breaks 29.5 Mg–Mg (3.15 to 3.25 Å) and 22.1 Mg–Au (2.73 to 3.06 Å) bonds per nm², for the two new faces together.", "The slab is bare and stoichiometric. A learned potential (PET-OMat) chose its cut and starting positions, from which r²SCAN relaxed it. A reconstruction may have been missed, and no other thickness was tried.", "The values leave out spin–orbit coupling."], "structure": {"cell": {"a": 6.098, "b": 4.448, "c": 8.4}, "sites": [["Mg", "4c", 0.0387, 0.25, 0.2], ["Mg", "4c", 0.1712, 0.25, 0.562], ["Au", "4c", 0.227, 0.25, 0.8841]], "relaxed_in": "r²SCAN", "starting_structure": "a measured one from the Crystallography Open Database", "slab": {"atoms": 24, "thickness_A": 16.8, "surface_cell": {"a": 4.45, "b": 6.1, "gamma": 90.0}}}, "values": {"surface_energy_J_per_m2": 1.0, "work_function_eV": 3.69, "tensile_surface_stress_averaged_over_directions_N_per_m": 0.5, "outer_atoms_move_out_from_slab_middle_A": {"Mg": -0.12}}, "ground_state": {"method": "r²SCAN", "program": "dft", "energy_above_hull_meV_per_atom": 0, "magnetic_order": "none"}, "run_times": {"this_property": ["The learned potential PET-OMat, first guess at the structure, which DFT may not use (12 atoms): 13 s on 4 vCPUs (AMD EPYC).", "The learned potential PET-OMat, screening and relaxations of candidate slabs, 3 runs (at most 112 atoms): from 56 s (1 face) to 4.5 min (14 faces) on 16 vCPUs (AMD EPYC), summing to 6.4 min.", "r²SCAN relaxation in a fixed cell, 4 runs (cell with vacuum): from 22 s (24 atoms, 54 k-points, 3 steps) to 1.9 min (60 atoms, 20 k-points, 4 steps) on 16 vCPUs (AMD EPYC), summing to 3.2 min.", "r²SCAN single point, 7 runs: from 18 s (12 atoms, 936 k-points) to 1.7 min (60 atoms, 42 k-points, cell with vacuum) on 16 vCPUs (AMD EPYC), summing to 4.5 min.", "Together these used 3.8 vCPU-hours.", "These runs were for 4 cuts of its faces together."]}}